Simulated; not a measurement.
{"formula": "RbAuSe", "space_group": "Cmcm", "property": "point defect", "of": {"defect": "interstitial H"}, "method": {"name": "r²SCAN+rVV10 supercell at one k-point, searched from several starting structures in PBEsol, corrected for its size, and set against HSE06's band edges", "program": "VASP 6.6.1, with our DFT code for the band edges and the permittivity, and pydefect 0.10.1 for the correction", "known_error": "Hydrogen's levels were 0.07 eV from measured ones on average in eight semiconductors; formation energies were 0.5 eV off for Schottky and Frenkel pairs, nearly all in halides, and a like calculation of neutral oxygen vacancies was 0.8 eV off."}, "notes": ["Charges from +1 to −1 were calculated, in a supercell of 48 atoms whose images lie 12.6 Å apart. There, at one mean-value k-point, away from Γ, VASP relaxed eleven defect structures with PBEsol, and then, with r²SCAN+rVV10, the best at each charge that the defect held. A relaxation stops, often at its first step in the second functional, once it is predicted to gain under 4 meV more in the first or 8 meV in the second, and that gain is counted. One that runs out of steps may have up to 50 meV left. The size correction (after Kumagai and Oba) uses a static permittivity of 5.3 to 9.5 by axis.", "H₂ is taken as no richer than at 1000 K and 1 bar, and all else is at 0 K.", "The remaining notes are on the crystal's structure and ground state.", "The gap in r²SCAN+rVV10 is typically 20 to 30% too narrow, by our tests.", "With spin–orbit coupling a gap in r²SCAN+rVV10 is usually too narrow, so it needn't be nearer the real one than the gap without."], "caution": "Some of these results are doubtful; see the notes after them.", "values": {"host_band_gap_eV": 2.66, "stable_charges": [1, 0, -1], "transition_levels": [{"charges": "+1/0", "above_valence_band_eV": 1.1, "below_conduction_band_eV": 1.55}, {"charges": "0/-1", "above_valence_band_eV": 1.2, "below_conduction_band_eV": 1.46}], "formation_energy_with_fermi_level_at_valence_band_top_eV": {"+1": 0.97, "0": 2.08, "-1": 3.27}, "formation_energy_with_fermi_level_in_mid_gap_eV": 1.95, "growth_for_these_energies": {"favours_the_defect": "most", "chemical_potentials_from_elements_at_0_K_eV": {"H": -0.71}, "in_equilibrium_with": ["H₂ gas at 1000 K and 1 bar"]}, "unpaired_electrons": {"+1": 0, "0": 1, "-1": 0}, "capture_of_a_carrier": {"charge_before": 0, "captures": "electron", "zero_phonon_line_eV": 1.46, "relaxation_energy_eV": 0.87, "mean_phonon_energy_meV": null, "huang_rhys_factor": null, "classical_barrier_to_nonradiative_capture_eV": null, "emission_peak_if_radiative_eV": 0.59, "emission_width_at_300_K_eV": 0.55}}, "structure": {"cell": {"a": 6.719, "b": 8.348, "c": 6.688}, "sites": [["Rb", "4c", 0, 0.3686, 0.25], ["Au", "4a", 0, 0, 0], ["Se", "4c", 0, 0.788, 0.25]], "relaxed_in": "r²SCAN+rVV10", "starting_structure": "a measured one from the Crystallography Open Database"}, "ground_state": {"method": "r²SCAN+rVV10", "program": "our DFT code", "energy_above_hull_meV_per_atom": 0, "magnetic_order": "none"}, "notes_on_the_results": {"notes": ["Aligned by the mean electrostatic potential, HSE06's valence-band top lies 0.37 eV below r²SCAN+rVV10's, and its conduction-band bottom 0.19 eV above r²SCAN+rVV10's, whose gap is 2.10 eV with the supercell's settings. These values leave out spin–orbit coupling, which narrows the ground state's gap by 0.10 eV. Unless it is said below, a deep level stays put while those edges move, so its depth changes by that edge's shift.", "At a charge of +1, it has 1 Se at 1.57 Å. At a charge of 0, with one unpaired electron and 56% of the atoms' spin on one Au and one H, it has 1 Au at 1.68 Å. At a charge of −1, it has 1 Au at 1.60 Å, and one Au atom has moved 1.0 Å off its site.", "At a charge of 0 the defect can capture an electron from the conduction-band bottom, which frees 1.46 eV. The atoms then rearrange, by 26.0 amu^½ Å in mass-weighted distance, and give 0.87 eV to phonons, so the emission peaks at 0.59 eV. Of that relaxation, 0.11 eV is the correction for the cell's size, mostly for the ions' polarisation beyond it. The motion and its forces are only those within the cell. An atom moves by 1.5 Å or more, so that distance is too long if a like site lies nearer. By the forces that set off that motion, the phonons' mean energy is 41 meV, and so the Huang–Rhys factor is 21. That makes the band 0.44 eV wide at half its height in the cold, and 0.55 eV at 300 K. The two states' parabolas cross 0.10 eV up, which is the classical barrier to capture without light. Any error in HSE06's gap passes into these energies. One pair of parabolas doesn't describe so long a move, so the phonons' energy, the Huang–Rhys factor and the barrier can't be trusted. In our tests in GaN, this method's emission peaks were 0.15 to 0.9 eV too low.", "The charge 0 is stable by only 0.05 eV, which is within this method's error, so it may not be stable at all. Only its likeliest places were calculated, so a lower one may have been missed. Only the nearest neighbours are listed, so longer bonds may be left out. HSE06 often makes so wide a gap too narrow, by a few tenths of an eV or, in the widest, by over 2 eV, so levels may lie further from one edge or both than is given, and one just inside the true gap may be missed. The edges' error also passes into the formation energies of charged states, and of those with a shallow or localised carrier."]}, "run_times": {"this_property": ["Our DFT code, r²SCAN single point, 2 runs (6 atoms): 6 s (60 k-points) and 6 s (192 k-points) on 4 vCPUs (AMD EPYC).", "Our DFT code, r²SCAN single point with band energies, 4 runs (6 atoms, 60 k-points): from 6 s to 8 s (both of those: bands at 16 k-points) on 4 vCPUs (AMD EPYC), summing to 29 s.", "Our DFT code, HSE06 single point with band energies (6 atoms, 64 k-points, bands at 3 k-points): 50 s on 16 vCPUs (AMD EPYC).", "Our DFT code, r²SCAN single point with band energies (6 atoms, 108 k-points, bands at 4 k-points): 8 s on 4 vCPUs (AMD EPYC).", "Our DFT code, r²SCAN DFPT Γ-point phonons, permittivity and Born charges with their ground state (6 atoms, 72 k-points, further k-points of its own for the field's response): 24 s on 16 vCPUs (AMD EPYC).", "pydefect, finite-size charge corrections, 18 runs: 2 to 3 s each on 4 vCPUs, summing to 44 s.", "Its runs, timed or not, include those on the perfect crystal, and any on an element, but not those behind its hull of competing phases."]}}